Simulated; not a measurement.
{"formula": "LiSrRu2O8", "space_group": "C2/m", "property": "Bader charges", "method": {"name": "r²SCAN, with Bader's analysis of the density", "program": "our DFT code", "known_error": "In our tests on over 100 crystals, our DFT code's and VASP's mean charges of an element differed by 0.01 e in the median, and by about 0.3 e at most, in perchlorates, where our DFT code's match a calculation with all the electrons."}, "notes": ["Sites are numbered by element in the order of the structure's list, and are given only where an element's atoms differ by 0.05 e or more.", "A Bader charge is not an oxidation state: in a salt it's usually smaller, and in an alloy it also counts how the atoms share the space.", "Our own script averages the atoms' charges, and gives any maximum of the density on a bond between two like atoms of a non-metal or metalloid to those atoms.", "Electrons between the atoms, as in an electride, count as an atom's unless the density has a maximum there.", "The remaining notes are on the crystal's structure and ground state.", "Without a U, r²SCAN can turn an insulating oxide or halide with moments into a metal.", "r²SCAN can give a metal moments that are too large, or that the real one lacks, and can choose the wrong order."], "caution": "The crystal's structure or ground state is in some doubt; see the notes after the results.", "values": {"mean_charges_e": {"Li": 0.92, "Sr": 1.7, "Ru": 2.2, "O": -0.88}, "charges_of_unlike_sites_e": {"O1": -0.77, "O2": -0.91, "O3": -0.92}, "mean_basin_volumes_Å3": {"Li": 3.1, "Sr": 17.7, "Ru": 12.2, "O": 16.5}}, "structure": {"cell": {"a": 8.332, "b": 5.833, "c": 7.346, "beta": 94.36}, "sites": [["Li", "2a", 0, 0, 0], ["Sr", "2c", 0, 0, 0.5], ["Ru", "4i", 0.3778, 0, 0.2206], ["O", "4i", 0.2429, 0, 0.0325], ["O", "4i", 0.2976, 0, 0.4351], ["O", "8j", 0.0072, 0.2478, 0.7833]], "relaxed_in": "r²SCAN", "starting_structure": "a calculated one from the Alexandria database"}, "ground_state": {"method": "r²SCAN", "program": "our DFT code", "energy_above_hull_meV_per_atom": 96, "magnetic_order": "ferromagnetic", "kind_of_order_is_decided_in_this_method": false}, "notes_on_the_results": {"notes": ["The remaining notes are on the crystal's structure and ground state.", "The magnetic order is undecided, since the lowest states are too close to rank with confidence.", "The ground state leaves out spin–orbit coupling, which is strong on Ru, and can change or remove the moments, and with them the order and any gap."]}, "run_times": {"this_property": ["Our DFT code, r²SCAN single point with Bader charges (12 atoms, 1,024 k-points, spin-polarised): 34 s on 16 vCPUs (AMD EPYC)."]}}